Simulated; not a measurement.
{"formula": "Y4Ni3Cu", "space_group": "Pmm2", "property": "surface energy and work function", "of": {"face": "(0 0 1)", "terminations": ["Y, with Ni at 0.69 Å, Ni at 2.12 Å, Y at 2.77 Å and Y at 5.07 Å beneath it as cut", "Y, with Ni at 0.77 Å beneath it as cut"]}, "method": {"name": "r²SCAN on a slab", "program": "dft", "known_error": "In our r²SCAN tests, work functions were 0.2 eV too low on average and up to 0.7 (37 faces of 16 crystals), and five elements' mean surface energies within 21% of measurement; compounds' are untested."}, "notes": ["The slab has no spin, so any moment that Ni would take up at the face is left out.", "The surface stress is rough: in our test on one face of a metal, it went from 0.8 to 1.9 N/m with the mesh and the thickness.", "The slab's two sides differ, so its energy and stress are their means, and any pair of numbers is in the order of the terminations.", "The slab is bare and stoichiometric. A learned potential (PET-OMat) chose its cut and starting positions, from which r²SCAN relaxed it, with its middle held. A reconstruction may have been missed, and no other thickness was tried."], "values": {"mean_surface_energy_J_per_m2": 0.99, "work_function_eV": [2.78, 2.99], "mean_tensile_surface_stress_averaged_over_directions_N_per_m": 1.5, "outer_atoms_move_out_from_slab_middle_A": [{"Y": -0.03}, {"Y": -0.03}]}, "structure": {"cell": {"a": 3.754, "b": 4.263, "c": 10.187}, "sites": [["Y", "1a", 0, 0, 0], ["Y", "1b", 0, 0.5, 0.2851], ["Y", "1c", 0.5, 0, 0.5023], ["Y", "1d", 0.5, 0.5, 0.774], ["Ni", "1a", 0, 0, 0.7106], ["Ni", "1b", 0, 0.5, 0.5696], ["Ni", "1c", 0.5, 0, 0.2096], ["Cu", "1d", 0.5, 0.5, 0.0723]], "relaxed_in": "r²SCAN", "starting_structure": "a calculated one from the Alexandria database", "slab": {"atoms": 16, "thickness_A": 20.4, "surface_cell": {"a": 3.75, "b": 4.26, "gamma": 90.0}}}, "ground_state": {"method": "r²SCAN", "program": "dft", "energy_above_hull_meV_per_atom": 3, "magnetic_order": "none"}, "notes_on_the_results": {"notes": ["The cut breaks 25.0 Y–Y (3.60 Å) and 12.5 Y–Ni (2.90 to 2.98 Å) bonds per nm², for the two new faces together.", "Another cut of this face gives 0.95 J/m², as the mean of its two sides."]}, "run_times": {"this_property": ["The learned potential PET-OMat, first guess at the structure, which DFT may not use (8 atoms): 8 s on 4 vCPUs (Intel Xeon).", "The learned potential PET-OMat, screening and relaxations of candidate slabs, 3 runs (at most 112 atoms): from 23 s (1 face) to 4.7 min (12 faces) on 16 vCPUs (AMD EPYC), summing to 6.1 min.", "r²SCAN relaxation in a fixed cell, 5 runs (cell with vacuum, 4 steps): from 24 s (16 atoms, 90 k-points) to 1.7 min (24 atoms, 40 k-points) on 16 vCPUs, summing to 5.5 min.", "r²SCAN single point, 8 runs: from 20 s (8 atoms, 1,365 k-points) to 1.7 min (24 atoms, 75 k-points, cell with vacuum) on 16 vCPUs, summing to 6.0 min.", "Together these used 4.7 vCPU-hours.", "These runs were for 5 cuts of its faces together."]}}